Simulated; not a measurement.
{"formula": "La2CrO6", "space_group": "C2/c", "property": "surface energy and band edges", "of": {"face": "(3 1 0)", "termination": "O, with 4 O at 0.62 Å beneath it as cut"}, "method": {"name": "r²SCAN on a slab, with HSE06 for the band edges that are marked so", "program": "dft", "known_error": "In our tests on ten faces, ionisation energies were on average 0.4 eV off in HSE06 and 0.8 in r²SCAN, and up to 1.1 and 1.7 too low (MgO), and seven faces' affinities 0.3 and 0.4 eV off on average, and up to 0.9 and 1.2; the surface energy is untested."}, "notes": ["The band edges are the crystal's own, and leave out the face's states in the gap.", "The cut breaks 14.9 La–O (2.37 to 2.77 Å) bonds per nm², for the two new faces together.", "The slab is bare and stoichiometric. A learned potential (PET-OMat) chose its cut and starting positions, from which r²SCAN relaxed it, with its middle held. A reconstruction may have been missed.", "The remaining notes are on the crystal's structure and ground state.", "The gap in r²SCAN is typically 20 to 30% too narrow, by our tests."], "structure": {"cell": {"a": 14.443, "b": 4.403, "c": 8.447, "beta": 107.29}, "sites": [["La", "8f", 0.1697, 0.0077, 0.0847], ["Cr", "4e", 0, 0.4581, 0.25], ["O", "8f", 0.0013, 0.2368, 0.4074], ["O", "8f", 0.0978, 0.3329, 0.7976], ["O", "8f", 0.2437, 0.4791, 0.622]], "relaxed_in": "r²SCAN", "starting_structure": "a measured one from the Crystallography Open Database", "slab": {"atoms": 108, "thickness_A": 19.1, "surface_cell": {"a": 8.45, "b": 9.79, "gamma": 77.3}}}, "values": {"surface_energy_J_per_m2": 0.6, "ionisation_energy_eV": 6.76, "electron_affinity_eV": 4.5, "ionisation_energy_hse06_eV": 7.42, "electron_affinity_hse06_eV": 4.13, "gap_at_face_eV": 1.95, "filled_surface_states_above_valence_top_eV": 0.31, "tensile_surface_stress_averaged_over_directions_N_per_m": 1.8, "outer_atoms_move_out_from_slab_middle_A": {"O": -0.15}}, "ground_state": {"method": "r²SCAN", "program": "dft", "energy_above_hull_meV_per_atom": 0, "magnetic_order": "none"}, "run_times": {"this_property": ["The learned potential PET-OMat, first guess at the structure, which DFT may not use (18 atoms): 7 s on 4 vCPUs (Intel Xeon).", "The learned potential PET-OMat, screening and relaxations of candidate slabs, 3 runs (at most 128 atoms): from 84 s (1 face) to 14 min (13 faces) on 16 vCPUs (AMD EPYC), summing to 17 min.", "r²SCAN relaxation in a fixed cell, 6 runs (cell with vacuum): from 25 s (54 atoms, 8 k-points, 5 steps) to 71 s (108 atoms, 4 k-points, 6 steps) on 16 vCPUs, summing to 4.1 min.", "r²SCAN single point, 7 runs (cell with vacuum): from 13 s (36 atoms, 15 k-points) to 63 s (108 atoms, 9 k-points) on 16 vCPUs (AMD EPYC), summing to 3.7 min.", "r²SCAN single point, 5 runs: from 15 s (18 atoms, 45 k-points) to 29 s (36 atoms, 6 k-points, cell with vacuum) on 4 vCPUs (AMD EPYC), summing to 1.8 min.", "r²SCAN single point with band energies, 3 runs (cell with vacuum): from 41 s (54 atoms, 15 k-points, bands at 26 k-points) to 1.8 min (108 atoms, 9 k-points, bands at 17 k-points) on 16 vCPUs (AMD EPYC), summing to 3.2 min.", "r²SCAN single point with band energies (18 atoms, 36 k-points, bands at 1 k-point): 12 s on 4 vCPUs (AMD EPYC).", "HSE06 single point with band energies (18 atoms, 36 k-points, bands at 4 k-points): 34 s on 16 vCPUs (AMD EPYC).", "HSE06 single point (72 atoms, 4 k-points, cell with vacuum): 59 min on 32 vCPUs (AMD EPYC).", "HSE06 single point, 2 runs (36 atoms, 6 k-points, cell with vacuum): 5.9 to 9.3 min each on 16 vCPUs (AMD EPYC).", "Together these used 43 vCPU-hours.", "These runs were for 3 cuts of its faces together."]}}